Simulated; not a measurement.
{"formula": "La2Ag2Ti3O10", "space_group": "I4/mmm", "property": "lattice thermal conductivity", "of": {"temperature_K": 300}, "method": {"name": "harmonic phonons by finite displacements in r²SCAN", "program": "Our DFT code for the forces and phonopy 4.13 for the interpolation, with our own scripts for the force constants and sums", "known_error": "In our tests of r²SCAN, 11 of 136 crystals with a measured structure had an imaginary mode, and in 7 crystals whose lowest mode was at 20i to 73i cm⁻¹, VASP's lay within 9 cm⁻¹ of it."}, "notes": ["Wavevectors q are in the reciprocal axes of the conventional cell.", "The remaining notes are on the crystal's structure and ground state.", "r²SCAN puts Cu's and Ag's filled d levels too high, so such a compound's gap is typically 0.8 to 1.5 eV too narrow, and can close."], "values": {"conductivity_W_per_m_K": null}, "structure": {"cell": {"a": 3.837, "c": 28.823}, "sites": [["Ag", "4e", 0, 0, 0.2869], ["La", "4e", 0, 0, 0.4253], ["Ti", "2a", 0, 0, 0], ["Ti", "4e", 0, 0, 0.1474], ["O", "4c", 0, 0.5, 0], ["O", "4e", 0, 0, 0.067], ["O", "4e", 0, 0, 0.2081], ["O", "8g", 0, 0.5, 0.1322]], "relaxed_in": "r²SCAN", "starting_structure": "a measured one from the Crystallography Open Database"}, "ground_state": {"method": "r²SCAN", "program": "our DFT code", "energy_above_hull_meV_per_atom": 38, "magnetic_order": "none"}, "notes_on_the_results": {"notes": ["No conductivity was calculated, since the Boltzmann equation needs every phonon to be real.", "There are imaginary modes at 3 of the 4 wavevectors that were calculated. The lowest calculated mode is 197i cm⁻¹ at q = (1/2, 1/2, 0). It has 100% of its kinetic energy on O, and moves the atoms mostly perpendicular to c. O moves furthest. So the crystal would distort at 0 K, unless zero-point motion prevents it. Heat can make such a structure stable, which harmonic phonons can't show."]}, "run_times": {"this_property": ["Our DFT code, r²SCAN single point (17 atoms, 200 k-points): 25 s on 4 vCPUs (AMD EPYC).", "Our DFT code, r²SCAN single point, 51 runs: from 24 s (17 atoms, 200 k-points) to 98 s (34 atoms, 100 k-points) on 16 vCPUs (AMD EPYC), summing to 46 min.", "Our DFT code, r²SCAN DFPT permittivity and Born charges with their ground state (17 atoms, 81 k-points, further k-points of its own for the field's response): 20 s on 16 vCPUs (AMD EPYC).", "phonopy, phonon spectrum and thermal properties from given force constants (17 atoms): 5 s on 4 vCPUs (AMD EPYC).", "phonopy, phonon density of states from given force constants (17 atoms): 3 s on 4 vCPUs (AMD EPYC).", "Together these used 12 vCPU-hours."]}}